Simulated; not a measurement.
{"formula": "Zr6NiZn5", "space_group": "Immm", "property": "magnetic ground state among collinear orders", "method": {"name": "r²SCAN", "program": "dft", "known_error": "On metals of V to Ni other than oxides and halides in our tests, it told rightly whether a magnet has a net moment or is an antiferromagnet in 82 of 96, made strong magnets' net moments 14% too large on average, and gave moments to 13 of 22 that have no magnetic order. Its competing phases and elements may have used any of our builds. Put on one zero, their energies agreed within 0.13 meV per atom in nine of ten, but about one magnetic run in fifty ended in another state."}, "notes": ["The moments are spins alone, and a site's is that within a sphere whose radius is about 0.4 of its atom's shortest bond.", "A label such as Zr1 counts that element's sites, in the structure's order.", "Moments that are too large can reverse the polarisation's sign, as they do in iron.", "In our tests r²SCAN made most magnetic metals' net moments too large, a few by over half. A weak moment can be several times too large, and even a large one may not be real."], "caution": "Some of these results are doubtful; see the notes after them.", "structure": {"cell": {"a": 4.676, "b": 6.622, "c": 14.007}, "sites": [["Zr", "4g", 0, 0.244, 0], ["Zr", "8l", 0, 0.2533, 0.3362], ["Ni", "2b", 0, 0.5, 0.5], ["Zn", "2c", 0.5, 0.5, 0], ["Zn", "4i", 0, 0, 0.1706], ["Zn", "4j", 0.5, 0, 0.333]], "relaxed_in": "r²SCAN", "starting_structure": "a calculated one from the Alexandria database"}, "values": {"magnetic_order": "ferromagnetic", "kind_of_order_is_decided_in_this_method": false, "net_moment_μB_per_formula_unit": 1.97, "magnetisation_T": 0.11, "site_moments_μB": {"Zr1": 0.19, "Zr2": 0.07, "Ni": 0.86}, "spin_polarisation_at_fermi_level_percent": -42, "list_of_orders": [{"order": "spins opposed in none of the Ni–Ni pairs at 4.68 Å, none at 6.62 Å and all at 8.09 Å", "energy_meV_per_magnetic_atom": -3.8}, {"order": "parallel spins", "energy_meV_per_magnetic_atom": 0}, {"order": "spins opposed in none of the Ni–Ni pairs at 4.68 Å, all at 6.62 Å and half at 8.09 Å", "energy_meV_per_magnetic_atom": 3.0}, {"order": "spins opposed in half of the Ni–Ni pairs at 4.68 Å, none at 6.62 Å and 3/4 at 8.09 Å", "energy_meV_per_magnetic_atom": 16.7}, {"order": "spins opposed in all of the Ni–Ni pairs at 4.68 Å, none at 6.62 Å and half at 8.09 Å", "energy_meV_per_magnetic_atom": 24}]}, "ground_state": {"method": "r²SCAN", "program": "dft", "energy_above_hull_meV_per_atom": 45}, "notes_on_the_results": {"notes": ["By their coarse meshes of k-points, the list's energies can be several meV off.", "The polarisation is averaged over about 0.1 eV, and is negative since it favours the minority spin.", "The magnetic order is undecided, since the lowest states are too close to rank with confidence. One of them has opposed spins and no net moment, and the values are for another.", "This is the lowest state found from seven collinear starts. The list's distances and energies, per Ni, are from rougher runs with fewer k-points, on the structure relaxed from parallel spins. With the full k-points, and relaxed only where that promised a gain, the best other state lies 2.8 meV per Ni higher. The list leaves out further states, from +44 up."]}}